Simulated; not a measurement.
{"formula": "Mg4Pd4Si3", "space_group": "C2/c", "property": "relaxed structure and formation energy", "method": {"name": "r²SCAN", "program": "dft", "known_error": "On alloys and other crystals with few anions or none in our tests, it missed measured formation enthalpies by 0.05 eV per atom and volumes by 1.5% on average. Its competing phases and elements may have used any of our builds. Put on one zero, their energies agreed within 0.13 meV per atom in nine of ten, but about one magnetic run in fifty ended in another state."}, "notes": ["A learned potential took the relaxation's first steps, and DFT finished it. No distortion of lower symmetry was looked for, except any that an order of spins or orbitals brings, so the crystal may be unstable against one.", "The hull is built from a list of measured and predicted phases of these elements, in the same method. Most of those were relaxed by a learned potential and then loosely by DFT, which in a few left the potential's cell as it was.", "In our tests the cohesive energies of 22 transition metals missed by 0.4 eV per atom on average, and a compound carries its elements' errors in proportion.", "The states at the Fermi level are averaged over about 0.1 eV.", "A label such as Mg1 counts that element's sites, in the structure's order.", "The formation energy is relative to hcp Mg, fcc Pd (ferromagnetic in r²SCAN, unlike the real metal; the moments lower that metal by about 10 meV per Pd atom) and diamond Si.", "Our list of phases has no other structure of this formula, so none was compared."], "structure": {"cell": {"a": 20.048, "b": 5.269, "c": 7.268, "beta": 108.23}, "sites": [["Mg", "8f", 0.0673, 0.1357, 0.1674], ["Mg", "8f", 0.17, 0.3722, 0.9054], ["Pd", "8f", 0.0614, 0.362, 0.5147], ["Pd", "8f", 0.2227, 0.1461, 0.3061], ["Si", "4e", 0, 0.652, 0.25], ["Si", "8f", 0.1661, 0.1333, 0.5514]], "relaxed_in": "r²SCAN", "before_relaxation": {"source": "a guess, made by putting other elements into another crystal's structure, and relaxing or resizing it with learned potentials", "space_group": "C2/c", "cell": {"a": 19.966, "b": 5.277, "c": 7.319, "beta": 109.12}, "sites": [["Mg", "8f", 0.0671, 0.1343, 0.1688], ["Mg", "8f", 0.1692, 0.3688, 0.9028], ["Pd", "8f", 0.0614, 0.3629, 0.516], ["Pd", "8f", 0.2216, 0.1512, 0.3069], ["Si", "4e", 0, 0.6537, 0.25], ["Si", "8f", 0.1662, 0.1315, 0.5509]]}}, "values": {"formation_energy_eV_per_atom": -0.617, "energy_above_hull_meV_per_atom": 0, "cohesive_energy_eV_per_atom": 4.0, "band_gap_eV": 0.0, "states_at_fermi_level_per_eV_per_atom": 0.22, "unenhanced_sommerfeld_coefficient_mJ_per_K2_per_mol_of_atoms": 0.52, "density_g_per_cm3": 5.53, "volume_Å3_per_atom": 16.57, "magnetic_order": "none", "dimensions_of_bonding": 3, "is_polar": false, "nearest_neighbours_Å": {"Pd–Si": 2.36, "Mg–Si": 2.77}, "neighbours": {"Mg1": "5 Si at 2.77 to 3.18 Å, 5 Pd at 2.78 to 2.96 Å and 5 Mg at 3.28 to 3.49 Å", "Mg2": "5 Si (3 at 2.82 to 2.88 and 2 at 3.24 to 3.48 Å), 7 Pd at 2.88 to 3.09 Å and 4 Mg at 3.33 to 3.49 Å", "Pd1": "3 Si (1 at 2.36, 1 at 2.40 and 1 at 2.46 Å), 6 Mg at 2.78 to 2.99 Å and 1 Pd at 2.81 Å", "Pd2": "3 Si (1 at 2.36, 1 at 2.40 and 1 at 2.44 Å), 6 Mg at 2.88 to 3.09 Å and 3 Pd (1 at 2.90 and 2 at 3.06 Å)", "Si1": "4 Pd (2 at 2.40 and 2 at 2.46 Å) and 8 Mg at 3.03 to 3.24 Å", "Si2": "4 Pd (2 at 2.36, 1 at 2.40 and 1 at 2.44 Å) and 5 Mg at 2.77 to 2.88 Å"}, "shortest_distances_of_other_pairs_Å": {"Si–Si": 3.87}, "lowest_mixture_of_other_formulas": [{"formula": "Mg3Pd2Si2", "space_group": "Pbcm", "share_of_atoms": 0.636, "formation_energy_eV_per_atom": -0.527, "structure_is_from": "Alexandria"}, {"formula": "MgPd2Si", "space_group": "Cmcm", "share_of_atoms": 0.364, "formation_energy_eV_per_atom": -0.687, "structure_is_from": "OQMD"}], "energy_above_that_mixture_meV_per_atom": -32}, "notes_on_the_results": {"notes": ["The relaxed crystal is itself among the listed phases, one built by analogy with a form of Ca₄Pd₄Si₃.", "No lower state came from starting with parallel spins."]}, "run_times": {"relaxation_and_ground_state": ["The learned potential PET-MAD, first guess at the structure, which DFT may not use (22 atoms): 13 s on 4 vCPUs (AMD EPYC).", "r²SCAN single point, 5 runs (22 atoms): from 9 s (36 k-points, spin-polarised) to 36 s (120 k-points, spin-polarised, light settings) on 16 vCPUs, summing to 88 s.", "r²SCAN relaxation, 2 runs (22 atoms): 22 s (135 k-points, 6 steps) and 24 s (240 k-points, 4 steps) on 16 vCPUs (AMD EPYC).", "r²SCAN single point with band energies (22 atoms, 120 k-points, bands at 204 k-points): 29 s on 16 vCPUs (AMD EPYC).", "Together these used 44 vCPU-minutes."]}}